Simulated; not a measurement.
{"formula": "Ba7Ir(BO3)6", "space_group": "R-3", "property": "band gap and magnetic moments under pressure", "method": {"name": "r²SCAN, from cells of slightly less and more volume with the shape and atoms relaxed, at 0 K", "program": "The DFT code (and the DFT code for the ground state's spin–orbit coupling)", "known_error": "In our tests of r²SCAN on nine mostly stiff crystals without moments, the gap's dE/d ln V was on average 1.0 eV from the measured one and its dE/dP 7 meV per GPa, though a soft crystal's error per GPa can be many times that, and those tests say nothing of a magnet's slopes."}, "notes": ["The slopes leave out spin–orbit coupling, which can change them.", "The remaining notes are on the crystal's structure and ground state.", "The magnetic orders were compared without spin–orbit coupling, which is strong on Ir, and can change which is lowest.", "r²SCAN can choose the wrong magnetic order, or give one to a crystal that really has none."], "caution": "Some of these results are doubtful; see the notes after them.", "structure": {"cell": {"a": 13.067, "c": 9.532}, "sites": [["Ba", "3a", 0, 0, 0], ["Ba", "18f", 0.0361, 0.4679, 0.3002], ["Ir", "3b", 0, 0, 0.5], ["B", "18f", 0.0569, 0.1887, 0.2544], ["O", "18f", 0.0084, 0.2534, 0.2052], ["O", "18f", 0.03, 0.1478, 0.3949], ["O", "18f", 0.0354, 0.8659, 0.1785]], "relaxed_in": "r²SCAN", "starting_structure": "a guess, made by putting other elements into another crystal's structure, and relaxing or resizing it with learned potentials"}, "values": {"gap_slope_with_pressure_meV_per_GPa": -3.2, "gap_slope_with_log_volume_eV": 0.22, "least_direct_gap_slope_with_log_volume_eV": 0.12, "log_moment_slope_with_log_volume": null, "hydrostatic_bulk_modulus_GPa": 69.8}, "ground_state": {"method": "r²SCAN", "program": "The DFT code, and the DFT code for spin–orbit coupling, in r²SCAN's locally collinear form", "energy_above_hull_meV_per_atom": 2, "band_gap_eV": 0.56, "band_gap_with_spin_orbit_eV": 0.68, "magnetic_order": "ferromagnetic", "kind_of_order_is_decided_in_this_method": false}, "notes_on_the_results": {"notes": ["With 2% less and more volume (steps of 0.02 in ln V), and the shape and atoms relaxed, in the same magnetic order, the pressure changes by +1.47 and −1.32 GPa, which is a bulk modulus of 69.8 GPa. Each 1% of volume changes a by 0.44% and c by 0.11%.", "The r²SCAN gap changes by −4 meV when squeezed and by +5 meV when stretched, so dE/d ln V is 0.22 eV and dE/dP is −3.2 meV per GPa.", "The least direct gap changes by −2 meV when squeezed and by +3 meV when stretched, so its dE/d ln V is 0.12 eV and its dE/dP is −1.7 meV per GPa.", "The moments are too weak for a slope, at 0.035 μB per atom. From the squeezed cell to the stretched one, the integral of the spin density's size is 0.035, 0.035 and 0.035 μB per atom.", "A slope of under 1 eV in the volume is within the method's error, so even its sign is unsure.", "The remaining notes are on the crystal's structure and ground state.", "The magnetic order is undecided, since the lowest states are too close to rank with confidence. The spins lie 8.1 Å or more apart and hardly couple, so they would be paramagnetic at all but the lowest temperatures.", "A distortion to a lower symmetry strains the crystal by up to 0.7% and shifts atoms by up to 0.06 Å, which is averaged out in the structure that is given.", "Without a U, the gap in r²SCAN of a compound with moments on an open d shell can be several times too narrow.", "Spin–orbit coupling takes the ground state's largest spin moment from 0.48 to 0.27 μB.", "The two runs' gaps are 0.70 eV with the coupling and 0.58 eV without it, and the gap that is given adds that change to the ground state's own. The spins' common axis was held where it started, and another may be lower in energy.", "With spin–orbit coupling, Ir's spin density can point many ways within each atom, and r²SCAN has no unique form for that. The run with it takes the locally collinear form, which follows the spin's direction at each point. The gap and Ir's spin can depend strongly on that choice, and on the code. The projected form, which is the DFT code's default and takes only the spin along one axis, tends to give narrower gaps, and the multicollinear form wider ones. None is known to be the most accurate."]}, "run_times": {"this_property": ["r²SCAN relaxation in a fixed cell, 9 runs (32 atoms, 96 k-points, spin-polarised): from 70 s (1 step) to 4.3 min (7 steps) on 16 vCPUs (AMD EPYC), summing to 22 min.", "r²SCAN single point with band energies, 3 runs (32 atoms, 96 k-points, bands at 54 k-points, spin-polarised): 48 to 65 s each on 16 vCPUs (AMD EPYC), summing to 2.9 min.", "Together these used 6.7 vCPU-hours."]}}